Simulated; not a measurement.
{"formula": "NiPd2Cu2", "space_group": "C2/m", "property": "orbital make-up of the electronic states", "method": {"name": "r²SCAN, with Löwdin's projections of the states", "program": "our DFT code", "known_error": "In our tests on 61 crystals, our DFT code and VASP agreed within 0.05 eV on a centre and 1 point on a share nine times in ten, but another choice of orbitals often changes a share by 10 to 60% of itself, and typically moves a centre by 0.1 eV, or by 0.3 for an early metal's d and 0.7 for a metal's p."}, "notes": ["Our DFT code projects the states on free atoms' orbitals, made orthogonal by Löwdin's method, and our own script averages over energy, so counts and shares are approximate.", "A shell's centre is the mean energy of the middle 80% of its filled states, over all its element's atoms, and its marks are the means around their 10% and 90% points. Its count includes its share of the bonds, so a formally empty shell has one too.", "Energies are from the Fermi level, and states are counted down to −12 eV. A shell may have gaps between its marks, so its centre is a mean and needn't be a level. Weight in a distant band can pull a mark far out, and the centre too.", "Densities of states are of both spins, and are converged to about 5%, except beside narrow peaks and in dips. Those at the Fermi level are averaged over about 0.1 eV, so beside a steep edge they take in its tail.", "The rest of the states lies in shells that aren't named, such as most elements' outer s, or in no orbital, as between the atoms. Most metals' empty p shells aren't projected on, so their neighbours' counts and shares take in part of that weight.", "The remaining notes are on the crystal's structure and ground state.", "r²SCAN can give a metal moments that are too large, or that the real one lacks, and can choose the wrong order."], "values": {"filled_shells": {"Ni 3d": {"electrons_per_atom": 8.8, "centre_eV": -1.76, "lower_mark_eV": -3.9, "upper_mark_eV": -0.5}, "Pd 4d": {"electrons_per_atom": 9.4, "centre_eV": -3.02, "lower_mark_eV": -5.0, "upper_mark_eV": -0.8}, "Cu 3d": {"electrons_per_atom": 9.8, "centre_eV": -2.46, "lower_mark_eV": -4.1, "upper_mark_eV": -1.1}}, "states_at_the_fermi_level_per_eV_per_atom": 0.57, "mean_states_per_eV_per_atom_in_ranges_from_the_fermi_level": {"−1.5 to 0 eV": 1.68, "−0.3 to 0 eV": 0.71, "0 to 0.3 eV": 0.55, "0 to 1.5 eV": 0.39}, "shares_at_the_fermi_level_percent": {"Ni 3d": 42, "Pd 4d": 28, "Cu 3d": 11, "the rest": 19}, "states_at_the_fermi_level_per_eV_per_atom_of_its_element": {"Ni 3d": 1.19, "Pd 4d": 0.4, "Cu 3d": 0.16}}, "structure": {"cell": {"a": 8.193, "b": 3.719, "c": 5.786, "beta": 133.4}, "sites": [["Ni", "2a", 0, 0, 0], ["Pd", "4i", 0.4055, 0, 0.1986], ["Cu", "4i", 0.1986, 0, 0.5932]], "relaxed_in": "r²SCAN", "starting_structure": "a calculated one from the Alexandria database"}, "ground_state": {"method": "r²SCAN", "program": "our DFT code", "energy_above_hull_meV_per_atom": 67, "magnetic_order": "ferromagnetic"}, "notes_on_the_results": {"notes": ["Within 1.5 eV of the Fermi level the density of states, per eV and atom and averaged over about 0.1 eV, is highest (2.40) at −1.05 eV. Within 1.5 eV of the Fermi level it is lowest (0.28) at the upper end of that range."]}, "run_times": {"this_property": ["Our DFT code, r²SCAN single point with density of states (5 atoms, 11×11×11 k-mesh, 21×21×21 k-mesh for the density of states, spin-polarised): 1.8 min on 16 vCPUs (AMD EPYC)."]}}